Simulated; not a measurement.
{"formula": "TlAc(SeO4)2", "space_group": "C2/m", "property": "refractive index and optical absorption", "method": {"name": "r²SCAN by independent particles, moved to HSE06's gap, without excitons, local fields, phonons or spin–orbit coupling", "program": "dft", "known_error": "In our tests on 54 crystals with direct gaps over 1.2 eV, it missed the refractive index measured below the gap by 3% on average, while Abbe numbers were about a quarter too high, and absorption near the edge was often only half the measured."}, "notes": ["If p, d or f levels of Tl form a band edge, spin–orbit coupling mixes them, which can shrink the spread between polarisations.", "Coordinates of k are in the reciprocal axes of the conventional cell.", "The remaining notes are on the crystal's structure and ground state.", "The gap in r²SCAN is typically 20 to 30% too narrow, by our tests."], "caution": "The crystal's structure or ground state is in some doubt; see the notes after the results.", "structure": {"cell": {"a": 8.369, "b": 5.805, "c": 9.059, "beta": 93.14}, "sites": [["Tl", "2a", 0, 0, 0], ["Ac", "2c", 0, 0, 0.5], ["Se", "4i", 0.4088, 0, 0.7333], ["O", "4i", 0.296, 0, 0.5748], ["O", "4i", 0.314, 0, 0.8837], ["O", "8j", -0.0206, 0.2664, 0.2775]], "relaxed_in": "r²SCAN", "starting_structure": "a calculated one from the Alexandria database"}, "values": {"refractive_index_at_long_wavelengths": 1.75, "electronic_permittivity": 3.07, "refractive_index_at_589_nm": 1.78, "refractive_index_at_589_nm_by_polarisation": {"at 14° from a": 1.75, "along b": 1.77, "at 11° from c": 1.82}, "birefringence_at_long_wavelengths": 0.064, "birefringence_at_589_nm": 0.067, "abbe_number": 41, "onset_of_direct_absorption_at_1_per_μm_eV": 5.46, "onset_above_band_gap_eV": 0.13, "onset_of_direct_absorption_at_10_per_μm_eV": 5.93, "direct_absorption_at_589_nm_per_μm": 0, "efficiency_of_an_ideal_solar_cell_0.5_μm_thick_by_direct_absorption_percent": 0.0}, "ground_state": {"method": "r²SCAN", "program": "dft", "energy_above_hull_meV_per_atom": 35, "magnetic_order": "none"}, "notes_on_the_results": {"notes": ["Every transition is moved up by 0.89 eV, which makes the least direct gap 5.42 eV, as in HSE06. The band gap in HSE06 is 5.33 eV, and without phonons nothing is absorbed between the two.", "The transition across r²SCAN's least direct gap, at the zone-boundary point k = (0, 0, 0.5), is allowed: its Kane energy 2|p|²/m is 1.78 eV, as a mean over polarisations.", "Some polarisation reaches 1 per μm at 5.42 eV, and at 5.83 eV all of them do, a spread of 0.40 eV. The first polarisation lies along c and the last nearly perpendicular to the bc plane, 83° apart.", "Up to 12 eV, the mean ε₂, smoothed by 0.1 eV, has 5 peaks, of which the lowest in energy and the most prominent are 1.6 at 6.1 eV, 3.9 at 7.9 eV, 4.2 at 8.6 eV and 3.8 at 11.0 eV.", "The onsets share the error of HSE06's gap. In our tests on crystals other than halides to which it gave 4 to 6 eV, HSE06 missed 14 measured band gaps by 0.4 eV on average, nearly always too narrow, and 28 edges of absorption by as much, either way.", "The remaining notes are on the crystal's structure and ground state.", "The crystal's relaxation moved far from the starting structure."]}, "run_times": {"this_property": ["HSE06 single point with band energies, 2 runs (12 atoms, 30 k-points): 9 s (bands at 1 k-point) and 44 s (bands at 5 k-points) on 16 vCPUs.", "r²SCAN single point with independent-particle optics, 2 runs (12 atoms, 75 k-points): 46 s (1 k-point for the optics, 39 empty bands) and 4.4 min (56 empty bands, k·p interpolation between the k-points) on 4 vCPUs (Intel Xeon).", "Together these used 35 vCPU-minutes."]}}